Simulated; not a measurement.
{"formula": "Li4CrSbPo2O12", "space_group": "P1", "property": "magnetic ground state among collinear orders", "method": {"name": "r²SCAN", "program": "dft", "known_error": "On insulators without a U in our tests, it told rightly whether a magnet has a net moment or is an antiferromagnet in 124 of 135, missed measured ordered moments by 0.4 μB on average, and gave an order to 9 of 22 that really have none."}, "notes": ["The moments are spins alone, and a site's is that within a sphere whose radius is about 0.4 of its atom's shortest bond.", "A label such as Po1 counts that element's sites, in the structure's order.", "The values leave out spin–orbit coupling.", "Nearly all the compounds of Po from which the hull is built are copies of like elements' compounds, so a missing competing phase is likelier than usual.", "Without spin–orbit coupling, the gap in r²SCAN of a compound of Pb, Bi or Po can be far wider than the real one, as it is in PbTe and Bi₂Te₃."], "caution": "Some of these results are doubtful; see the notes after them.", "structure": {"cell": {"a": 5.194, "b": 5.612, "c": 7.713, "alpha": 84.38, "beta": 89.7, "gamma": 89.87}, "sites": [["Li", "1a", 0, 0, 0], ["Li", "1a", -0.0015, 0.9802, 0.4873], ["Li", "1a", 0.519, 0.5005, -0.0056], ["Li", "1a", 0.5165, 0.4971, 0.4916], ["Cr", "1a", 0.0163, 0.5657, 0.2686], ["Sb", "1a", 0.5058, 0.0793, 0.7843], ["Po", "1a", -0.0013, 0.5769, 0.7637], ["Po", "1a", 0.516, 0.0428, 0.2815], ["O", "1a", 0.1561, 0.6001, 0.073], ["O", "1a", 0.1809, 0.9234, 0.723], ["O", "1a", 0.1535, 0.3249, 0.3675], ["O", "1a", 0.3085, 0.7557, 0.374], ["O", "1a", 0.3549, 0.4104, 0.7232], ["O", "1a", 0.3572, 0.0982, 0.0192], ["O", "1a", 0.6491, 0.1164, 0.5497], ["O", "1a", 0.7242, 0.4733, 0.2266], ["O", "1a", 0.6955, 0.7852, 0.8755], ["O", "1a", 0.8758, 0.9116, 0.2395], ["O", "1a", 0.7958, 0.2705, 0.8821], ["O", "1a", 0.8572, 0.6303, 0.5241]], "relaxed_in": "r²SCAN", "starting_structure": "a guess, made by putting other elements into another crystal's structure, with its cell estimated from like compounds, by learned potentials and a fit to DFT's volumes"}, "values": {"magnetic_order": "antiferromagnetic", "kind_of_order_is_decided_in_this_method": false, "net_moment_μB_per_formula_unit": 0.0, "site_moments_μB": {"Cr": [0.06, -0.06], "Po1": [0.06, -0.06], "O2": [0.12, -0.12], "O5": [0.14, -0.14], "O9": [0.11, -0.11], "O11": [0.13, -0.13], "O12": [0.09, -0.09]}, "list_of_orders": [{"order": "spins opposed in all of the O11–O5 pairs at 2.68 Å, all at 5.59 Å, all at 6.98 Å and none at 7.03 Å", "energy_meV_per_magnetic_atom": -0.3}, {"order": "spins opposed in all of the O11–O5 pairs at 2.68 Å, all at 5.59 Å, none at 6.98 Å and none at 7.03 Å", "energy_meV_per_magnetic_atom": -0.2}, {"order": "parallel spins", "energy_meV_per_magnetic_atom": 0}, {"order": "spins opposed in none of the O11–O5 pairs at 2.68 Å, none at 5.59 Å, all at 6.98 Å and none at 7.03 Å", "energy_meV_per_magnetic_atom": 0.1}]}, "ground_state": {"method": "r²SCAN", "program": "dft", "energy_above_hull_meV_per_atom": 135}, "notes_on_the_results": {"notes": ["By their coarse meshes of k-points, the list's energies can be several meV off.", "The crystal's relaxation moved far from the starting structure.", "The magnetic order is undecided, since the lowest states are too close to rank with confidence. One of them has a net moment of 1.0 μB per formula unit, and the values are for another. Spins are opposed in all of the O11–O5 pairs at 2.68 Å and in all of the O11–O9 pairs at 2.78 Å.", "This is the lowest state found from 19 collinear starts. The list's distances and energies, per magnetic atom, are from rougher runs with fewer k-points, on one structure close to the final one. The order that ends lowest has all at 2.68 Å, none at 5.59 Å, none at 6.98 Å and all at 7.03 Å opposed. With the two compared states relaxed and with the full k-points, this state lies 136 meV per magnetic atom below parallel spins. In the rougher runs, an opposed order at −0.3 meV per magnetic atom has a gap in r²SCAN that is 0.14 eV wider than parallel spins'. The atoms that count as magnetic here are 5/12 of the O.", "Parallel spins lie far closer to this order in the list, so they have a lower state than the one that was relaxed. The final difference is then too large for a coupling of the spins.", "The ground state's band edges weren't searched for again with spin–orbit coupling, so its gap with that may be too wide."]}}